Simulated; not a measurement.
{"formula": "TlFeI3", "space_group": "Pnma", "property": "altermagnetism and spin splitting", "method": {"name": "r²SCAN+U+rVV10 (U = 2.5 eV on Fe)", "program": "dft", "known_error": "Its classing of a given order agreed with a second analysis for all 137 antiferromagnets in our tests, and r²SCAN overstated the largest splitting by 40% in the one metal that we set against photoemission (Yang et al., arXiv:2405.12575)."}, "notes": ["These values belong to the calculated collinear order, which may well not be the real one, and another order would have others.", "The remaining notes are on the crystal's structure and ground state.", "In our tests on five chlorides and bromides, the gap in r²SCAN with a U was up to 1.5 eV too narrow.", "With spin–orbit coupling a gap in r²SCAN+U+rVV10 is usually too narrow, so it needn't be nearer the real one than the gap without.", "r²SCAN+U+rVV10 can choose the wrong magnetic order, or give one to a crystal that really has none."], "caution": "The crystal's structure or ground state is in some doubt; see the notes after the results.", "structure": {"cell": {"a": 9.966, "b": 4.266, "c": 15.858}, "sites": [["Tl", "4c", 0.0512, 0.25, 0.1715], ["Fe", "4c", 0.3392, 0.25, 0.947], ["I", "4c", 0.223, 0.25, 0.7895], ["I", "4c", 0.3286, 0.25, 0.507], ["I", "4c", 0.4767, 0.25, 0.104]], "relaxed_in": "r²SCAN+U+rVV10 (U = 2.5 eV on Fe)", "starting_structure": "a measured one from the Crystallography Open Database"}, "values": {"is_altermagnet": true, "largest_spin_moment_within_a_sphere_μB": 3.62, "wave_type": "d", "mean_splitting_in_the_top_1_eV_of_filled_states_eV": 0.015, "mean_splitting_in_the_bottom_1_eV_of_empty_states_eV": 0.004, "largest_splitting_in_those_filled_states_eV": 0.101, "is_clearly_below_other_sorts_of_order": false, "best_other_order_less_best_altermagnet_meV_per_magnetic_atom": 0.3}, "ground_state": {"method": "r²SCAN+U+rVV10", "program": "dft", "energy_above_hull_meV_per_atom": 0, "magnetic_order": "antiferromagnetic"}, "notes_on_the_results": {"notes": ["In the calculated order, spins are parallel out to 7.35 Å, and opposed in all of the Fe–Fe pairs at 7.99 Å and in all at 8.40 Å. The real crystal's pattern can be another.", "It is an altermagnet, of d-wave type. No translation or inversion takes one spin's atoms to the other's, but a twofold screw rotation does. So the two spins' bands are split, with a sign that changes across two surfaces through Γ. Of the orders that were searched, the best that isn't an altermagnet lies within 0.5 meV per Fe of it, which is too close to rank. That compares the best order of each sort on the structure and k-points of the search's rougher runs, and so leaves out what each gains by relaxing. The two oppose about the same shares of the near pairs of spins, so a list of orders by those shares may show them as one. An order that alternates from cell to cell is no altermagnet. For each of the 7 distinct ways to double the cell, the one that is most like this order was also run, with no atom moved from this order's own relaxed structure. The lowest of those, which alternates across the (100) planes, lies 0.6 meV per Fe higher. The energy that is given for the best other order counts the lowest of the doubled cells too.", "The splittings leave out spin–orbit coupling, and are between each band and the same band of the other spin at its k-point. A mean splitting is over a mesh of 251 k-points that is skewed to keep off the planes where symmetry allows no splitting. The largest splitting found in the top 1 eV of the filled states is 0.10 eV, between −1.04 and −0.94 eV from the valence top, at a point near k = (0.2, 0.12, 0.29). Bands are paired in order of energy, which understates a splitting where they cross. Here k is in the reciprocal axes of the conventional cell.", "The remaining notes are on the crystal's structure and ground state.", "The ground state's band edges weren't searched for again with spin–orbit coupling, so its gap with that may be too wide."]}, "run_times": {"this_property": ["r²SCAN+U+rVV10 single point with band energies (20 atoms, 60 k-points, bands at 125 k-points, spin-polarised): 1.7 min on 16 vCPUs (AMD EPYC).", "r²SCAN+U+rVV10 single point, 8 runs (spin-polarised): from 28 s (20 atoms, 48 k-points) to 95 s (40 atoms, 24 k-points) on 16 vCPUs (AMD EPYC), summing to 8.3 min.", "Together these used 2.7 vCPU-hours."]}}